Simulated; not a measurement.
{"formula": "Ta2WO6", "space_group": "P4_2/mnm", "property": "effective masses", "method": {"name": "r²SCAN+U without spin–orbit coupling or phonons, as the bare bands' conductivity masses, averaged over each edge's carriers at 300 K", "program": "The DFT code and BoltzTraP2 26.3.1", "known_error": "We have no test on magnets, whose masses depend strongly on the functional and the U."}, "notes": ["A carrier's mass is the harmonic mean over directions.", "The distance to the next band is the least at one k-point, among the states within 0.1 eV of the edge.", "Spin–orbit coupling on its heavy atoms can change the masses markedly.", "The moments are held in their order, which a real crystal may have lost at 300 K. Another order, even of nearly the same energy, can halve or double a heavy mass.", "These masses can depend strongly on the U, and with the same U two codes differed by a quarter in one of our tests. Real carriers in such a crystal may hop as small polarons, which are left out.", "Coordinates of k are in the reciprocal axes of the conventional cell.", "The remaining notes are on the crystal's structure and ground state.", "The gap in r²SCAN+U may be too narrow, but a U on Mo or W can also open a gap in a crystal that is really a metal.", "The magnetic orders were compared without spin–orbit coupling, which is strong on W, and can change which is lowest.", "r²SCAN+U can choose the wrong magnetic order, or give one to a crystal that really has none."], "caution": "Some of these results are doubtful; see the notes after them.", "values": {"electron_mass_mₑ": 1.1, "electron_masses_by_direction_mₑ": {"in the ab plane": 1.1, "along c": 1.1}, "electron_density_of_states_mass_mₑ": 1.7, "effective_density_of_conduction_states_at_300_K_per_cm3": 5.3e+19, "conduction_bottom_at": "near k = (0.19, 0.19, 0)", "distance_to_the_next_conduction_band_of_its_spin_eV": 0.56, "hole_mass_mₑ": 1.4, "hole_masses_by_direction_mₑ": {"in the ab plane": 1.1, "along c": 4.8}, "hole_density_of_states_mass_mₑ": 6.1, "effective_density_of_valence_states_at_300_K_per_cm3": 3.8e+20, "valence_top_at": "near k = (0.25, 0.25, 0.5)", "distance_to_the_next_valence_band_of_its_spin_eV": 0.69}, "structure": {"cell": {"a": 4.942, "c": 8.745}, "sites": [["Ta", "4e", 0, 0, 0.3221], ["W", "2a", 0, 0, 0], ["O", "4f", 0.3119, 0.3119, 0], ["O", "8j", 0.2835, 0.2835, 0.3264]], "relaxed_in": "r²SCAN+U (U = 3 eV on W)", "starting_structure": "a guess, made by putting other elements into a known structure and scaling its cell"}, "ground_state": {"method": "r²SCAN+U", "program": "dft", "energy_above_hull_meV_per_atom": 150, "magnetic_order": "antiferromagnetic"}, "notes_on_the_results": {"notes": ["The conduction band comes within 0.02 eV of its bottom at a point near k = (0.19, 0.19, 0) too.", "The valence band comes within 0.02 eV of its top at a point near k = (0.25, 0.25, 0.5) too.", "HSE06 puts the valence top near k = (0.4, 0.4, 0), so the holes' masses may differ from these.", "The remaining notes are on the crystal's structure and ground state.", "The lowest calculated mixture of competing phases rests on the fitted energy of W, with which that metal's compounds are usually off by 0.1 eV for each of its atoms, and seldom by over 0.3. Alloys and other metal-rich compounds of W are left out in r²SCAN+U, and one of them might lower the mixture."]}, "run_times": {"this_property": ["r²SCAN+U single point with band energies, 6 runs (18 atoms, 192 k-points, spin-polarised): from 11 s (bands at 2 k-points) to 44 s (bands at 258 k-points) on 16 vCPUs (AMD EPYC), summing to 3.0 min.", "BoltzTraP2, band interpolation and Boltzmann transport (18 atoms, 6 bands, 555 irreducible k-points): 7 s on 4 vCPUs (AMD EPYC).", "Together these used 49 vCPU-minutes."]}}